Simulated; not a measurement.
{"material": "amorphous Al₂Zr₂O₇ on Si", "family": "amorphous insulators on silicon, germanium and other cubic channels", "design": {"channel": "Si", "host": "Al", "guest": "Zr", "share": 0.5, "nitrogen": 0}, "what": "one cell of amorphous Al₂Zr₂O₇", "formula": "Al20Zr20O70", "method": "Quenched from the melt with the learned potential PET-MAD, which also gave the vibrations, and relaxed with its cell in r²SCAN (our DFT code). The gap with vibrations is from one snapshot, so its difference from the gap at rest is noisy. A gap is at Γ. It passes over one filled level for every 20 anions, and up to as many empty ones that are spread over fewer than ten atoms. The optical permittivity is from r²SCAN in VASP.", "check_against_measurements": {"summary": "This method failed its check, against internal photoemission from one group on 12 channels and photoemission from seven groups on silicon. Between channels, a change in the insulator's conduction edge over the channel's valence edge was 0.68 eV off (root mean square), where 0.5 was allowed and predicting no change gives 0.70. A change of insulator was 0.69 eV off for electrons, against 0.64, and 0.87 for holes, against 0.92. Without silica, both were about twice as far off as predicting no change. Against internal photoemission, the conduction edges of insulators other than silica lay 0.5 eV too low on silicon, on average, and 0.5 eV too high on germanium. Barriers for holes were 0.7 eV too high on average, and Al₂O₃'s and HfO₂'s on silicon 0.9 to 2.3 eV too high. Nine of the alloy channels weren't compared, SiGe among them. The channel's gap, which the barrier for electrons subtracts, is unchecked, as are the density, the permittivity and the bonds.", "properties": {}}, "caveats": ["By our own rule, a cell is partly crystallised if its cations' strongest Bragg peak is over half a perfect crystal's. Glassy ones have 0.15 to 0.4 of it, and some lie between.", "The hybrid's gaps of these glasses can miss those of real films by about 2 eV either way. Silica's is 9.9 eV against a measured 8.9 (Afanas'ev and Stesmans, 2000)."], "quench_ps": 13.8, "partly_crystallised": false, "density_g_cm3": 4.313, "optical_permittivity_zz": 3.7, "gap_ev": {"r2scan": 4.565, "hse06": 5.698, "dielectric_dependent_pbe0": 6.671, "dielectric_dependent_pbe0_with_vibrations": 6.619}, "cations": {"Al": {"anions_around": 4.65, "median_bond_angstrom": 1.808}, "Zr": {"anions_around": 6.45, "median_bond_angstrom": 2.132}}, "largest_force_left_ev_angstrom": 0.034, "structure_from_learned_potential": {"lattice_angstrom": [[11.048, 0.0, 0.0], [0.0, 11.048, 0.0], [0.0, 0.0, 11.048]], "sites_fractional": [["O", 0.0372, 0.9808, 0.4561], ["Al", 0.2296, 0.0133, 0.7905], ["O", 0.8956, 0.8276, 0.2034], ["O", 0.5778, 0.6486, 0.2206], ["Al", 0.4268, 0.1301, 0.4276], ["O", 0.4657, 0.7258, 0.406], ["Al", 0.1117, 0.4295, 0.8151], ["O", 0.2008, 0.9892, 0.9446], ["O", 0.256, 0.3526, 0.4987], ["Zr", 0.4998, 0.4904, 0.6861], ["O", 0.1923, 0.743, 0.552], ["Zr", 0.765, 0.7214, 0.6723], ["O", 0.8638, 0.4203, 0.5394], ["Zr", 0.4006, 0.3207, 0.8933], ["O", 0.1658, 0.0556, 0.1917], ["O", 0.2176, 0.3698, 0.9158], ["O", 0.4407, 0.1971, 0.5705], ["Zr", 0.309, 0.9915, 0.0863], ["Al", 0.0256, 0.0797, 0.1157], ["O", 0.0802, 0.5369, 0.0982], ["O", 0.7491, 0.301, 0.3518], ["Al", 0.47, 0.2607, 0.1579], ["Al", 0.8389, 0.9832, 0.9246], ["O", 0.6926, 0.524, 0.3655], ["Zr", 0.8918, 0.9025, 0.3692], ["O", 0.9033, 0.9032, 0.8051], ["O", 0.2657, 0.1114, 0.4504], ["O", 0.4518, 0.5044, 0.8765], ["Al", 0.2352, 0.6899, 0.0995], ["Zr", 0.7573, 0.4355, 0.2086], ["O", 0.5845, 0.0797, 0.7076], ["O", 0.705, 0.8162, 0.3316], ["Zr", 0.7296, 0.7721, 0.1338], ["O", 0.953, 0.7155, 0.6506], ["O", 0.5858, 0.715, 0.0071], ["Zr", 0.2648, 0.7222, 0.7433], ["O", 0.3369, 0.9209, 0.7093], ["Zr", 0.0501, 0.8164, 0.9326], ["O", 0.7223, 0.2155, 0.5773], ["Zr", 0.1084, 0.1302, 0.3645], ["O", 0.3424, 0.3382, 0.0932], ["Al", 0.4785, 0.7486, 0.1268], ["Zr", 0.0069, 0.6624, 0.2346], ["O", 0.3344, 0.8227, 0.1327], ["O", 0.8109, 0.2655, 0.1476], ["O", 0.9933, 0.4288, 0.9182], ["O", 0.4464, 0.7341, 0.7899], ["Zr", 0.3098, 0.6565, 0.4213], ["Zr", 0.6028, 0.0573, 0.0402], ["O", 0.0954, 0.3373, 0.6826], ["O", 0.5318, 0.2277, 0.0023], ["O", 0.4282, 0.2506, 0.3204], ["O", 0.5669, 0.3976, 0.1757], ["Al", 0.7917, 0.1653, 0.2771], ["O", 0.3801, 0.6104, 0.1058], ["O", 0.728, 0.9041, 0.0045], ["O", 0.6616, 0.8692, 0.7039], ["O", 0.322, 0.1568, 0.8018], ["O", 0.163, 0.5596, 0.736], ["O", 0.1966, 0.6631, 0.2739], ["O", 0.9779, 0.7297, 0.4034], ["O", 0.6758, 0.6719, 0.5371], ["O", 0.0947, 0.7734, 0.1062], ["Al", 0.7172, 0.4019, 0.4706], ["O", 0.9423, 0.4784, 0.2941], ["O", 0.6703, 0.0826, 0.2084], ["Al", 0.9223, 0.5492, 0.0021], ["Zr", 0.0002, 0.9286, 0.6463], ["Al", 0.6226, 0.6753, 0.3853], ["O", 0.3735, 0.4958, 0.3288], ["O", 0.098, 0.5224, 0.4983], ["O", 0.2187, 0.7131, 0.9256], ["O", 0.6458, 0.5997, 0.768], ["O", 0.8377, 0.6154, 0.1421], ["O", 0.5457, 0.3263, 0.7725], ["Al", 0.049, 0.6712, 0.5356], ["Zr", 0.7181, 0.0244, 0.5838], ["Al", 0.5771, 0.2375, 0.6468], ["Zr", 0.5006, 0.9262, 0.7753], ["O", 0.1749, 0.3045, 0.268], ["O", 0.8858, 0.0765, 0.6466], ["O", 0.834, 0.876, 0.5494], ["O", 0.0136, 0.2579, 0.4547], ["O", 0.031, 0.2263, 0.0485], ["O", 0.5636, 0.8847, 0.1709], ["O", 0.586, 0.3986, 0.5599], ["O", 0.4368, 0.0966, 0.1525], ["O", 0.3502, 0.5755, 0.5937], ["Al", 0.9887, 0.4187, 0.4322], ["Al", 0.4706, 0.5209, 0.2024], ["Al", 0.2184, 0.4655, 0.6096], ["Zr", 0.2635, 0.2143, 0.6313], ["O", 0.5324, 0.0134, 0.428], ["O", 0.1305, 0.8568, 0.7644], ["O", 0.131, 0.0765, 0.679], ["O", 0.9408, 0.087, 0.2551], ["O", 0.9707, 0.9778, 0.0119], ["O", 0.4662, 0.9683, 0.9476], ["Al", 0.5391, 0.6374, 0.8827], ["Al", 0.6195, 0.9609, 0.3078], ["O", 0.7657, 0.0407, 0.3985], ["O", 0.3306, 0.3791, 0.7091], ["Al", 0.307, 0.352, 0.3503], ["Zr", 0.9108, 0.2594, 0.6333], ["Zr", 0.861, 0.2868, 0.9671], ["Zr", 0.1522, 0.3655, 0.0883], ["O", 0.7643, 0.1216, 0.9444], ["O", 0.7917, 0.4476, 0.0151], ["O", 0.9278, 0.6859, 0.9252], ["O", 0.8476, 0.2938, 0.7876]]}, "structure_after_r2scan": {"lattice_angstrom": [[10.795, -0.293, -0.097], [-0.293, 10.991, 0.151], [-0.097, 0.151, 11.316]], "sites_fractional": [["O", 0.0336, 0.9816, 0.4606], ["Al", 0.2322, 0.0143, 0.7902], ["O", 0.8948, 0.8329, 0.2087], ["O", 0.568, 0.6424, 0.2191], ["Al", 0.4264, 0.126, 0.4294], ["O", 0.467, 0.7352, 0.397], ["Al", 0.1234, 0.4188, 0.8192], ["O", 0.1984, 0.9906, 0.9406], ["O", 0.2565, 0.3528, 0.4962], ["Zr", 0.515, 0.4986, 0.6748], ["O", 0.1975, 0.7428, 0.5582], ["Zr", 0.7572, 0.7214, 0.6633], ["O", 0.8704, 0.4212, 0.5364], ["Zr", 0.4163, 0.3152, 0.8805], ["O", 0.1606, 0.0518, 0.1946], ["O", 0.2297, 0.3561, 0.9224], ["O", 0.4458, 0.1911, 0.5687], ["Zr", 0.2958, 0.9844, 0.0897], ["Al", 0.0192, 0.0808, 0.1205], ["O", 0.0929, 0.549, 0.098], ["O", 0.752, 0.3021, 0.3499], ["Al", 0.4692, 0.2593, 0.1624], ["Al", 0.8328, 0.9871, 0.9235], ["O", 0.702, 0.5264, 0.3634], ["Zr", 0.8867, 0.9, 0.3717], ["O", 0.8989, 0.9114, 0.8071], ["O", 0.2624, 0.1101, 0.4513], ["O", 0.4565, 0.4994, 0.8678], ["Al", 0.2216, 0.6835, 0.0814], ["Zr", 0.7607, 0.4359, 0.2066], ["O", 0.5916, 0.0813, 0.7091], ["O", 0.7009, 0.8108, 0.3343], ["Zr", 0.7258, 0.7691, 0.1379], ["O", 0.9499, 0.7157, 0.6458], ["O", 0.5804, 0.7115, 0.0097], ["Zr", 0.2593, 0.7267, 0.745], ["O", 0.3398, 0.9249, 0.7147], ["Zr", 0.0444, 0.8277, 0.9292], ["O", 0.7249, 0.2179, 0.5721], ["Zr", 0.1046, 0.1351, 0.3633], ["O", 0.35, 0.364, 0.1237], ["Al", 0.4703, 0.7413, 0.1254], ["Zr", 0.0079, 0.6706, 0.2395], ["O", 0.3287, 0.8154, 0.1256], ["O", 0.8115, 0.2663, 0.1494], ["O", 0.0097, 0.4334, 0.9264], ["O", 0.4439, 0.7362, 0.7959], ["Zr", 0.3103, 0.6562, 0.423], ["Zr", 0.5997, 0.0555, 0.0478], ["O", 0.1046, 0.3353, 0.6841], ["O", 0.5259, 0.2317, 0.0083], ["O", 0.4293, 0.2485, 0.3234], ["O", 0.5726, 0.3984, 0.1778], ["Al", 0.7897, 0.1666, 0.2797], ["O", 0.3649, 0.6053, 0.0979], ["O", 0.7232, 0.905, 0.0097], ["O", 0.6537, 0.8669, 0.6944], ["O", 0.3302, 0.1569, 0.796], ["O", 0.1769, 0.5516, 0.7387], ["O", 0.1895, 0.673, 0.287], ["O", 0.9723, 0.7295, 0.4062], ["O", 0.6466, 0.6476, 0.5448], ["O", 0.091, 0.7793, 0.1008], ["Al", 0.7202, 0.3996, 0.4659], ["O", 0.9512, 0.4826, 0.2935], ["O", 0.6604, 0.0831, 0.2153], ["Al", 0.9316, 0.554, 0.0004], ["Zr", 0.9962, 0.9317, 0.6445], ["Al", 0.6154, 0.6639, 0.3829], ["O", 0.3727, 0.5001, 0.3275], ["O", 0.1037, 0.5252, 0.5025], ["O", 0.2075, 0.7168, 0.92], ["O", 0.6512, 0.6093, 0.7759], ["O", 0.8396, 0.618, 0.1378], ["O", 0.5632, 0.3292, 0.7685], ["Al", 0.0479, 0.672, 0.5353], ["Zr", 0.7098, 0.0229, 0.5769], ["Al", 0.5835, 0.2399, 0.6462], ["Zr", 0.5052, 0.9279, 0.7832], ["O", 0.1708, 0.3028, 0.2688], ["O", 0.8836, 0.0761, 0.6392], ["O", 0.8238, 0.8731, 0.5483], ["O", 0.0129, 0.2576, 0.456], ["O", 0.0325, 0.2301, 0.0554], ["O", 0.5598, 0.881, 0.1716], ["O", 0.5893, 0.3955, 0.5567], ["O", 0.4266, 0.0953, 0.1536], ["O", 0.3619, 0.5733, 0.5866], ["Al", 0.9939, 0.4193, 0.4301], ["Al", 0.4523, 0.505, 0.1882], ["Al", 0.2251, 0.4631, 0.6106], ["Zr", 0.2687, 0.2133, 0.6256], ["O", 0.5284, 0.0084, 0.429], ["O", 0.1265, 0.8608, 0.7623], ["O", 0.1328, 0.0769, 0.6774], ["O", 0.9367, 0.088, 0.2566], ["O", 0.9662, 0.9839, 0.0123], ["O", 0.4647, 0.97, 0.95], ["Al", 0.538, 0.638, 0.8834], ["Al", 0.6109, 0.9526, 0.3109], ["O", 0.7641, 0.0391, 0.3983], ["O", 0.3433, 0.3765, 0.7015], ["Al", 0.3098, 0.3512, 0.351], ["Zr", 0.915, 0.2601, 0.6336], ["Zr", 0.8635, 0.2889, 0.9706], ["Zr", 0.1603, 0.3741, 0.0894], ["O", 0.7575, 0.1231, 0.9472], ["O", 0.7991, 0.4474, 0.0134], ["O", 0.926, 0.6873, 0.9182], ["O", 0.8712, 0.2829, 0.7929]]}, "run_times": ["r²SCAN and HSE06 on the channel's crystal in our DFT code (8 atoms): 26 s on 16 vCPUs (Intel Xeon).", "melt, quench and vibrations of the glass with PET-MAD, 6 runs (110 atoms): 1,083 to 4,447 s each on 4 vCPUs (AMD EPYC, Intel Xeon).", "r²SCAN relaxation of the glass in our DFT code, 6 runs (110 atoms): 102 to 348 s each on 16 vCPUs (AMD EPYC, Intel Xeon).", "levels of the glass in our DFT code, once with HSE06 and twice with dielectric-dependent PBE0, 6 runs (110 atoms): 188 to 1,112 s each on 16 vCPUs (AMD EPYC, Intel Xeon).", "melt and quench of the insulator on the channel with PET-MAD, 10 runs (225 atoms): 626 to 2,172 s each on 16 vCPUs (AMD EPYC, Intel Xeon).", "r²SCAN relaxation of the stack in our DFT code, 10 runs (225 atoms): 92 to 371 s each on 16 vCPUs (AMD EPYC, Intel Xeon)."]}